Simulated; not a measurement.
{"formula": "W3Ni2N", "space_group": "P4_132", "property": "orbital make-up of the electronic states", "method": {"name": "r²SCAN, with Löwdin's projections of the states", "program": "our DFT code", "known_error": "In our tests on 61 crystals, our DFT code and VASP agreed within 0.05 eV on a centre and 1 point on a share nine times in ten, but another choice of orbitals often changes a share by 10 to 60% of itself, and typically moves a centre by 0.1 eV, or by 0.3 for an early metal's d and 0.7 for a metal's p."}, "notes": ["Our DFT code projects the states on free atoms' orbitals, made orthogonal by Löwdin's method, and our own script averages over energy, so counts and shares are approximate.", "A shell's centre is the mean energy of the middle 80% of its filled states, over all its element's atoms, and its marks are the means around their 10% and 90% points. Its count includes its share of the bonds, so a formally empty shell has one too.", "What a shell has below the lowest energy that is counted, as in the 2s bands of N, O and F, is left out, so its count can be short.", "Energies are from the Fermi level, and states are counted down to −12 eV. A shell may have gaps between its marks, so its centre is a mean and needn't be a level. Weight in a distant band can pull a mark far out, and the centre too.", "Densities of states are of both spins, and are converged to about 5%, except beside narrow peaks and in dips. Those at the Fermi level are averaged over about 0.1 eV, so beside a steep edge they take in its tail.", "The rest of the states lies in shells that aren't named, such as most elements' outer s, or in no orbital, as between the atoms. Most metals' empty p shells aren't projected on, so their neighbours' counts and shares take in part of that weight.", "These states are calculated without spin–orbit coupling, which would split W 5d."], "structure": {"cell": {"a": 6.625}, "sites": [["W", "12d", 0.125, 0.1998, 0.4498], ["Ni", "8c", 0.0659, 0.0659, 0.0659], ["N", "4a", 0.375, 0.375, 0.375]], "relaxed_in": "r²SCAN", "starting_structure": "a calculated one from the Materials Project"}, "values": {"filled_shells": {"W 5d": {"electrons_per_atom": 4.8, "centre_eV": -3.33, "lower_mark_eV": -7.1, "upper_mark_eV": -0.7}, "Ni 3d": {"electrons_per_atom": 8.8, "centre_eV": -2.05, "lower_mark_eV": -3.8, "upper_mark_eV": -0.7}, "N 2p": {"electrons_per_atom": 4.0, "centre_eV": -7.32, "lower_mark_eV": -9.2, "upper_mark_eV": -3.6}}, "states_at_the_fermi_level_per_eV_per_atom": 0.39, "mean_states_per_eV_per_atom_in_ranges_from_the_fermi_level": {"−1.5 to 0 eV": 1.1, "−0.3 to 0 eV": 0.7, "0 to 0.3 eV": 0.4, "0 to 1.5 eV": 0.47}, "shares_at_the_fermi_level_percent": {"W 5d": 46, "Ni 3d": 41, "N 2p": 3, "the rest": 10}, "states_at_the_fermi_level_per_eV_per_atom_of_its_element": {"W 5d": 0.35, "Ni 3d": 0.48, "N 2p": 0.077}}, "ground_state": {"method": "r²SCAN", "program": "our DFT code", "energy_above_hull_meV_per_atom": 0, "magnetic_order": "none"}, "notes_on_the_results": {"notes": ["Within 1.5 eV of the Fermi level the density of states, per eV and atom and averaged over about 0.1 eV, is highest (1.62) at −1.10 eV. Within 1.5 eV of the Fermi level it is lowest (0.26) at +0.40 eV."]}, "run_times": {"this_property": ["Our DFT code, r²SCAN single point with density of states (24 atoms, 6×6×6 k-mesh, 10×10×10 k-mesh for the density of states): 59 s on 16 vCPUs (AMD EPYC)."]}}